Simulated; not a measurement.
{"formula": "Ca2Cu(Te2O4F2)(TeO3)2", "space_group": "P-1", "property": "magnetic ground state among collinear orders", "method": {"name": "r²SCAN", "program": "dft", "known_error": "On insulators without a U in our tests, it told rightly whether a magnet has a net moment or is an antiferromagnet in 124 of 135, missed measured ordered moments by 0.4 μB on average, and gave an order to 9 of 22 that really have none. Its competing phases and elements may have used any of our builds. Put on one zero, their energies agreed within 0.13 meV per atom in nine of ten, but about one magnetic run in fifty ended in another state."}, "notes": ["The moments are spins alone, and a site's is that within a sphere whose radius is about 0.4 of its atom's shortest bond.", "A label such as O1 counts that element's sites, in the structure's order.", "The values with spin–orbit coupling rest on a further run, with no atom moved and the spins started along c. All the others leave it out.", "r²SCAN binds monovalent Cu in oxides too weakly against divalent Cu and the metal, by about 0.1 eV for each Cu atom in our test against measurement. So it makes Cu₂O unstable against CuO and Cu, though the real one is stable."], "caution": "Some of these results are doubtful; see the notes after them.", "structure": {"cell": {"a": 5.371, "b": 7.252, "c": 9.071, "alpha": 67.15, "beta": 77.5, "gamma": 75.59}, "sites": [["Ca", "2i", 0.185, 0.0956, 0.5882], ["Cu", "1a", 0, 0, 0], ["Te", "2i", 0.3506, 0.5434, 0.6594], ["Te", "2i", 0.3846, 0.168, 0.1247], ["O", "2i", 0.1068, 0.0281, 0.1785], ["O", "2i", 0.162, 0.7908, 0.5532], ["O", "2i", 0.324, 0.4001, 0.5267], ["O", "2i", 0.3352, 0.0518, 0.8752], ["O", "2i", 0.4297, 0.1483, 0.3278], ["F", "2i", -0.0166, 0.5455, 0.207]], "relaxed_in": "r²SCAN", "starting_structure": "a calculated one from the Open Quantum Materials Database"}, "values": {"magnetic_order": "antiferromagnetic", "kind_of_order_is_decided_in_this_method": true, "net_moment_μB_per_formula_unit": 0.0, "site_moments_μB": {"Cu": [0.66, -0.66], "O1": [0.07, -0.07], "O4": [0.07, -0.07]}, "with_spin_orbit": {"sizes_of_spin_moments_μB": {"Cu": 0.66}}, "without_it_on_the_same_k_points": {"sizes_of_spin_moments_μB": {"Cu": 0.66}}, "list_of_orders": [{"order": "the ground state's order (spins opposed in all of the Cu–Cu pairs at 5.37 Å, none at 7.25 Å and all at 9.07 Å)", "energy_meV_per_magnetic_atom": -3.1}, {"order": "spins opposed in all of the Cu–Cu pairs at 5.37 Å, all at 7.25 Å and all at 9.07 Å", "energy_meV_per_magnetic_atom": -3.1}, {"order": "spins opposed in all of the Cu–Cu pairs at 5.37 Å, all at 7.25 Å and none at 9.07 Å", "energy_meV_per_magnetic_atom": -3.1}, {"order": "spins opposed in all of the Cu–Cu pairs at 5.37 Å, none at 7.25 Å and none at 9.07 Å", "energy_meV_per_magnetic_atom": -3.1}, {"order": "parallel spins", "energy_meV_per_magnetic_atom": 0}]}, "ground_state": {"method": "r²SCAN", "program": "dft", "energy_above_hull_meV_per_atom": 42}, "notes_on_the_results": {"notes": ["By their coarse meshes of k-points, the list's energies can be several meV off.", "The crystal's relaxation moved far from the starting structure.", "Spins are opposed in all of the Cu–Cu pairs at 5.37 Å and in none at 7.25 Å. The spins form alternating (101) layers, 4.7 Å apart.", "This is the lowest state found from nine collinear starts. The list's distances and energies, per Cu, are from rougher runs with fewer k-points, on the structure relaxed from parallel spins. With the full k-points, and relaxed only where that promised a gain, this state lies 3.1 meV per Cu below parallel spins. Relaxing this order promised next to no gain, so its structure is the one to which the parallel start relaxed. The list leaves out further states, from −0.1 up.", "Without a U, the gap in r²SCAN of a compound with moments on an open d shell can be several times too narrow."]}}